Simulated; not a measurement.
{"formula": "Ta8Rh", "space_group": "I4/mmm", "property": "phonon-limited electrical resistivity", "method": {"name": "Harmonic phonons and their coupling to the electrons by linear response in r²SCAN, without spin–orbit coupling, and then the Boltzmann equation, whose result our own script scales to the converged plasma energy", "program": "dft", "known_error": "In our tests it gave 0.35 to 1.6 times the measured resistivities of 37 compounds, and typically 0.85 times."}, "notes": ["Its metals are perfectly ordered here, and a real alloy of them may not be. The resistivity is the ordered model's. Scattering by disorder is left out, and can far outweigh the phonons', so the disordered alloy's may be many times higher.", "The mesh of phonons stands for a supercell 17 Å wide. The electrons' smearing of 0.4 eV, with which the phonons were calculated, can hide a weak charge-density wave. For the sums over the Fermi surface, the phonons and their coupling were interpolated onto a much denser mesh.", "The resistivity that is given without an axis is the inverse of the conductivity's mean over directions, the mean free path is a mean too, and the plasma energy a root mean square.", "Spin–orbit coupling is left out, which may matter with Ta.", "In our tests on 20 superconductors, λ in r²SCAN was typically 1.5 times the value inferred from experiment."], "caution": "Some of these results are doubtful; see the notes after them.", "values": {"resistivity_300K_microohm_cm": 24, "resistivity_by_axis_300K_microohm_cm": {"a": 35, "c": 14}, "resistivity_rise_300K_percent_per_K": 0.35, "resistivity_77K_microohm_cm": 4.2, "resistivity_of_8nm_wire_along_best_of_three_axes_300K_microohm_cm": 20, "current_weighted_mean_free_path_300K_nm": 4.7, "drude_lifetime_300K_fs": 7.8, "electronic_thermal_conductivity_by_wiedemann_franz_300K_W_per_m_K": 31, "plasma_energy_eV": 5.1, "plasma_energy_by_axis_eV": {"a": 4.2, "c": 6.6}, "root_mean_square_fermi_speed_1e6_m_per_s": 0.48, "states_of_both_spins_at_fermi_level_per_eV_per_atom": 0.77, "electron_phonon_coupling_lambda": 0.53, "transport_electron_phonon_coupling": 0.52, "phonon_energy_below_which_half_of_the_transport_coupling_lies_meV": 15, "phonon_energy_below_which_half_of_the_resistivity_at_77K_lies_meV": 14}, "structure": {"cell": {"a": 9.713, "c": 3.33}, "sites": [["Ta", "8h", 0.335, 0.335, 0], ["Ta", "8i", 0.3322, 0, 0], ["Rh", "2a", 0, 0, 0]], "relaxed_in": "r²SCAN", "starting_structure": "a calculated one from the Alexandria database"}, "ground_state": {"method": "r²SCAN", "program": "dft", "energy_above_hull_meV_per_atom": 2, "magnetic_order": "none"}, "notes_on_the_results": {"notes": ["In μΩ cm, the resistivity is 1207 times the transport coupling, λ_tr, over the square of the plasma energy in eV, times 0.97 for how fully 300 K excites the phonons, and times 1.02 for the rest: the current favours the states that scatter least, and the bands change within kT of the Fermi level. The rise with temperature and the value at 77 K are by Ziman's formula, which at 77 K lay 10 to 80% above the full Boltzmann equation in our tests.", "The wire is a square one along c, the best of three directions at right angles, whose walls scatter every electron diffusely. Wires in other directions may differ: in our two tests on cubic metals, they gave up to 7% more in NiAl, and about twice as much in ReO₃.", "The mean free path isn't scaled to the converged plasma energy, and its convergence with the mesh for the Fermi surface wasn't checked. With an eighth of the points on the mesh for the Fermi surface, the resistivity comes out within 1%, and the wire's differs by 1%. The full mesh's density of states is within 3% of the converged one. The phonons' own mesh wasn't refined."]}, "run_times": {"this_property": ["r²SCAN single point, 2 runs (9 atoms): 7 s (81 k-points) and 18 s (648 k-points) on 4 vCPUs (Intel Xeon).", "r²SCAN relaxation (9 atoms, 375 k-points, 3 steps): 9 s on 16 vCPUs (Intel Xeon).", "r²SCAN DFPT electron–phonon coupling with its ground state, Boltzmann resistivity and Eliashberg equations (9 atoms, 192 k-points, 24-point q-mesh, 3,000-point fine k- and q-mesh): 12 min on 60 vCPUs (Intel Xeon).", "Together these used 12 vCPU-hours."]}}